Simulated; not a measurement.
{"formula": "Ac2MnFeO6", "space_group": "Cmmm", "property": "Bader charges", "method": {"name": "r²SCAN+U (U = 1.7 eV on Mn and 2.5 eV on Fe), with Bader's analysis of the density", "program": "our DFT code", "known_error": "In our tests on over 100 crystals, our DFT code's and VASP's mean charges of an element differed by 0.01 e in the median, and by about 0.3 e at most, in perchlorates, where our DFT code's match a calculation with all the electrons."}, "notes": ["A Bader charge is not an oxidation state: in a salt it's usually smaller, and in an alloy it also counts how the atoms share the space.", "Our own script averages the atoms' charges, and gives any maximum of the density on a bond between two like atoms of a non-metal or metalloid to those atoms.", "The values leave out spin–orbit coupling.", "The remaining notes are on the crystal's structure and ground state.", "In our tests on oxides, the gap in r²SCAN with a U missed measured ones by 0.5 eV on average, and was about as often too wide as too narrow.", "r²SCAN+U can choose the wrong magnetic order, or give one to a crystal that really has none.", "With a U, an order of the d orbitals can distort a crystal far more than it really does."], "caution": "The crystal's structure or ground state is in some doubt; see the notes after the results.", "values": {"mean_charges_e": {"Mn": 1.81, "Fe": 1.89, "Ac": 2.29, "O": -1.38}, "mean_basin_volumes_Å3": {"Mn": 7.2, "Fe": 7.0, "Ac": 20.1, "O": 11.9}}, "structure": {"cell": {"a": 7.813, "b": 8.141, "c": 3.959}, "sites": [["Mn", "2a", 0, 0, 0], ["Fe", "2b", 0.5, 0, 0], ["Ac", "4f", 0.25, 0.25, 0.5], ["O", "2c", 0.5, 0, 0.5], ["O", "2d", 0, 0, 0.5], ["O", "4g", 0.243, 0, 0], ["O", "4i", 0, 0.2572, 0]], "relaxed_in": "r²SCAN+U (U = 1.7 eV on Mn and 2.5 eV on Fe)", "starting_structure": "a calculated one from the Alexandria database"}, "ground_state": {"method": "r²SCAN+U", "program": "our DFT code", "energy_above_hull_meV_per_atom": 33, "magnetic_order": "antiferromagnetic"}, "notes_on_the_results": {"notes": ["The remaining notes are on the crystal's structure and ground state.", "The crystal's relaxation began in space group P4/mmm with 10 atoms in the primitive cell, and didn't keep that symmetry.", "Against the structure on which the magnetic orders were first compared, the lowest one's relaxation strains the crystal by up to 3.6% and shifts atoms by up to 0.10 Å."]}, "run_times": {"this_property": ["Our DFT code, r²SCAN+U single point with Bader charges (20 atoms, 192 k-points, spin-polarised): 43 s on 16 vCPUs (Intel Xeon)."]}}